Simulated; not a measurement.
{"formula": "La2GeNbN5", "space_group": "Cmc2_1", "property": "band gap", "method": {"name": "HSE06, without phonons or spin–orbit coupling, but for the values that name the coupling", "program": "dft", "known_error": "In our tests on 150 semiconductors to which it gave 1 to 4 eV, HSE06 missed the measured gap by 0.3 eV on average, and was up to about 1 eV too narrow in ionic ones."}, "notes": ["HSE06's band edges were sought on its k-mesh, at points where the ground state's bands lie at or near their edges, and where its own levels pointed to a narrower gap. So a place that symmetry doesn't fix is usually taken from those bands, and is only rough.", "Coordinates of k are in the reciprocal axes of the conventional cell."], "structure": {"cell": {"a": 3.26, "b": 14.767, "c": 10.364}, "sites": [["La", "4a", 0, 0.1123, 0], ["La", "4a", 0, 0.1254, 0.3846], ["Ge", "4a", 0, 0.4471, 0.2379], ["Nb", "4a", 0, 0.2185, 0.6714], ["N", "4a", 0, 0.0448, 0.6447], ["N", "4a", 0, 0.2873, 0.0415], ["N", "4a", 0, 0.3209, 0.303], ["N", "4a", 0, 0.3438, 0.6887], ["N", "4a", 0, 0.4992, 0.8976]], "relaxed_in": "r²SCAN", "starting_structure": "a calculated one from the Alexandria database"}, "values": {"band_gap_eV": 1.43, "gap_type": "indirect", "valence_top_at": "near k = (0.11, 0, 0)", "conduction_bottom_at": "zone-boundary point k = (0, 1, 0)", "least_direct_gap_eV": 1.73, "least_direct_gap_at": "near k = (0, 0.55, 0)", "band_gap_with_spin_orbit_eV": 1.43}, "ground_state": {"method": "r²SCAN", "program": "dft", "energy_above_hull_meV_per_atom": 67, "band_gap_eV": 0.88, "magnetic_order": "none"}, "notes_on_the_results": {"notes": ["Spin–orbit coupling doesn't change the gap in r²SCAN on this structure, and so is taken not to change HSE06's."]}, "run_times": {"this_property": ["HSE06 single point with band energies (18 atoms, 81 k-points, bands at 6 k-points): 47 s on 16 vCPUs (AMD EPYC).", "r²SCAN+SOC single point with band energies (18 atoms, 81 k-points, with a search for the band edges over many further k-points): 64 s on 16 vCPUs (AMD EPYC).", "Together these used 30 vCPU-minutes.", "Of these, the runs added for a study of the band edges with spin–orbit coupling (methods run: r²SCAN+SOC) used 17 vCPU-minutes.", "A calculation may also rest on runs that weren't added for it."]}}